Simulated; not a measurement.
{"material": "amorphous SiO₂/largely crystalline HfO₂ with an oxide layer of Mg, at 3.6×10¹⁴ cations/cm²", "family": "thinner and thicker dipole layers between amorphous silica and largely crystalline hafnia", "design": {"dopant": "Mg", "codopant": null, "share": 50, "cations": 4}, "added_cations_1e14_per_cm2": {"Mg": 3.63}, "method": "Learned potentials made this structure. NEP89 quenched the two films, and PET-MAD relaxed them, and then, with every mass set to 25 u, melted the middle of the stack at 5000 K, held it at 3200 K for 4.5 ps, cooled it to 1400 K in 9 ps and then to 100 K, and relaxed it. r²SCAN at 500 eV (PAW, Γ point, dipole correction) then relaxed it for up to 12 steps, towards 0.12 eV/Å. Atoms tagged 0 stayed where the potentials put them, and those tagged 2 moved as one body. The undoped stacks' and crystalline oxides' values were calculated beforehand in the DFT code, with the same PAW files. A threshold shift is the vacuum step of a blank, which is the same stack with a layer of HfO₂, less this stack's. The blank's layer has as many cations as this one. What HSE06 adds to the blank is taken from a blank with eight. No cell was tested for whether bonds still join the silica to the hafnia.", "check_against_measurements": "At this dose the method failed its check. With La, Al and Y, mean shifts from the blank were 0.165 V off, where predicting no shift gives 0.166, though the three came out in the measured order. From the stack with no layer, which wasn't the check's zero, they were 0.05 V off. The measured values were interpolated or scaled from other doses, and the other elements and quantities are unchecked at this one. Measured with Mg alone, in other stacks: −0.2 V (Ritzenthaler et al., ICICDT 2015) and −0.5 V (Sato et al., VLSI Symposium 2008), both at unknown doses.", "limits": "There is no silicon channel, gate metal or fixed charge, and the layer was put at the interface by hand. The potentials have no explicit long-range electrostatics. PET-MAD's energies favour large dipoles more than r²SCAN's do, so it probably exaggerates differences between layers. The slab's free faces can set its gap. The melt's height is fixed by an assumed volume for each oxide, which the added thickness mostly repeats.", "note": "This is one small glass. Its step scatters from glass to glass by 0.6 to 1.2 V, depending on the layer, so only the mean of many is a prediction. A state's shares are as the DFT code divides it among the atoms, and another division would give other shares.", "zero_of_the_shifts": "The blank only adds HfO₂ to HfO₂, which should shift nothing, yet its vacuum step lies 0.21 ± 0.05 V from that of the stack with no layer, for an unknown cause. So the zero of these shifts is unsure by about that much, and those from the blank were mostly more negative than the measured ones.", "threshold_shift_of_all_cells_V": {"mean": -0.235, "standard_error": 0.078, "cells": 127, "mean_from_the_stack_with_no_layer": -0.021}, "r2SCAN": {"vacuum_step_hafnia_less_silica_eV": -1.444, "slab_gap_eV": 4.053, "highest_filled_state_shares": {"Si": 0.04, "O": 0.95, "Hf": 0.01, "Mg": 0.01}, "lowest_empty_state_shares": {"Si": 0.0, "O": 0.4, "Hf": 0.6, "Mg": 0.0}, "threshold_shift_V": -0.514, "largest_force_left_eV_per_angstrom": 0.108, "dopants": {"Mg": {"effective_coordination_number": 4.03, "oxygen_bond_angstrom": 2.017, "share_of_its_oxygens_on_Si": 0.43, "share_of_its_oxygens_on_Hf": 0.71}}, "Si_O_Si_bridges": 44, "oxygens_on_one_Si": 8, "O_O_bonds": 0}, "structure_from_the_learned_potentials": {"cell_angstrom": [10.5, 10.5, 27.0], "elements": "Si Si Si O Si O Si O O O O Si Si Si Si O O Si O Si Si O O Si O Si O O Si O O Si O Si O Si Si O Si Si Si O O O O O O O O Si O O O O Si O O O O O O O O O O O O O O O O O O Hf Hf O O O O O O O O O Hf O O O O O O O O Hf O O O Hf O Hf O O Hf O Hf Hf Hf O O O Hf O O Hf Hf O O Hf O O Hf Hf O O O Hf Hf O O Hf Hf O Hf O O O O Hf Hf O O Hf O O Mg O Mg O O Mg O Mg", "tags": "10111100011101110101110110100110100001000111000001010100100100000101011121111211211122212221211122121122112222222211222211212111121121211212122111111111", "positions_angstrom": [[4.217, 7.308, 10.386], [4.583, 10.281, 6.164], [5.346, 5.471, 12.191], [2.29, 3.026, 12.911], [9.552, 8.407, 12.079], [8.387, 3.894, 10.142], [7.96, 3.932, 8.55], [3.571, 0.845, 5.406], [2.392, 4.998, 7.668], [6.975, 10.408, 15.999], [5.659, 7.073, 9.638], [8.07, 6.015, 13.094], [2.43, 1.911, 5.923], [5.418, 0.9, 12.667], [4.429, 3.089, 10.468], [2.855, 0.647, 9.766], [4.439, 0.126, 7.767], [1.904, 3.956, 11.635], [9.932, 1.533, 7.422], [9.308, 3.665, 11.465], [8.415, 0.749, 11.488], [4.389, 6.801, 11.949], [4.771, 2.489, 8.945], [2.238, 9.802, 10.453], [5.198, 4.432, 10.936], [3.667, 1.329, 8.569], [3.218, 6.303, 9.655], [2.744, 3.464, 5.495], [8.448, 7.494, 6.721], [8.579, 7.554, 13.05], [4.515, 10.146, 12.963], [3.612, 7.319, 6.451], [2.027, 5.502, 11.965], [7.721, 10.218, 5.983], [0.664, 5.128, 5.802], [2.115, 6.365, 8.5], [6.062, 6.389, 8.19], [1.46, 0.935, 14.525], [2.249, 4.91, 6.043], [8.604, 1.15, 8.276], [9.87, 1.815, 5.819], [2.854, 3.463, 10.408], [0.977, 9.13, 9.563], [9.327, 7.961, 10.536], [9.361, 3.34, 5.481], [0.924, 1.578, 5.354], [7.606, 2.42, 8.091], [9.434, 7.773, 7.999], [8.337, 8.736, 5.68], [10.378, 7.918, 9.307], [4.711, 6.505, 7.329], [4.721, 2.017, 11.65], [7.852, 10.403, 7.595], [6.876, 0.611, 11.939], [9.651, 4.77, 6.225], [9.295, 4.494, 7.797], [0.696, 6.515, 9.232], [6.132, 10.405, 5.637], [3.072, 6.178, 5.395], [0.397, 3.512, 11.167], [4.128, 8.732, 5.865], [7.008, 7.414, 7.415], [8.808, 6.131, 5.891], [6.715, 4.896, 8.179], [2.352, 7.602, 7.461], [0.508, 7.91, 12.536], [8.712, 0.802, 5.239], [1.774, 10.272, 11.901], [2.51, 1.845, 7.55], [8.739, 0.813, 9.875], [5.017, 4.856, 13.65], [9.023, 2.157, 12.108], [8.801, 1.613, 21.687], [0.629, 4.895, 16.343], [8.412, 10.318, 17.527], [6.855, 5.962, 12.049], [4.79, 8.646, 18.107], [8.771, 3.364, 19.733], [9.11, 4.859, 12.548], [1.591, 0.153, 17.114], [1.116, 8.599, 21.761], [4.459, 3.524, 15.873], [4.77, 5.059, 18.104], [1.261, 5.514, 14.584], [4.925, 5.101, 20.217], [8.804, 8.606, 21.697], [8.768, 10.352, 19.741], [9.264, 10.022, 12.16], [6.045, 3.355, 19.921], [3.555, 1.606, 21.699], [8.774, 6.863, 19.732], [4.416, 1.621, 17.9], [0.801, 6.858, 19.932], [3.448, 3.543, 17.586], [7.274, 1.576, 17.829], [9.942, 5.011, 18.086], [3.556, 8.596, 21.687], [7.515, 6.854, 21.313], [1.725, 3.037, 16.727], [10.181, 5.11, 20.218], [4.329, 10.306, 15.907], [7.526, 8.39, 17.397], [7.509, 3.359, 21.313], [3.522, 6.835, 19.739], [8.742, 6.859, 17.652], [0.461, 1.521, 16.128], [10.181, 8.604, 20.23], [3.515, 10.358, 19.742], [3.516, 3.346, 19.733], [3.554, 5.092, 21.693], [10.181, 1.607, 20.225], [1.114, 1.607, 21.756], [1.111, 5.107, 21.751], [7.512, 10.356, 21.321], [3.765, 6.844, 17.609], [2.351, 5.399, 17.313], [0.793, 3.357, 19.935], [2.266, 10.353, 21.331], [6.365, 8.602, 21.745], [0.794, 10.354, 19.947], [8.423, 3.287, 17.529], [6.094, 5.038, 15.727], [6.36, 5.106, 21.743], [9.794, 3.314, 15.971], [8.801, 5.114, 21.684], [1.879, 6.874, 13.391], [3.407, 10.169, 17.648], [2.334, 8.299, 17.528], [7.475, 5.301, 17.297], [2.264, 6.849, 21.324], [0.714, 8.752, 16.396], [10.245, 6.904, 16.262], [4.924, 1.606, 20.223], [2.037, 8.417, 14.79], [6.362, 1.612, 21.746], [9.82, 1.605, 18.002], [9.979, 8.676, 18.13], [4.932, 8.6, 20.221], [5.847, 1.508, 16.159], [6.04, 10.356, 19.937], [5.487, 1.78, 14.075], [2.265, 3.353, 21.322], [6.047, 6.851, 19.922], [7.012, 3.2, 15.986], [2.996, 10.087, 14.171], [5.082, 6.856, 16.067], [5.894, 8.756, 16.31], [9.786, 10.249, 16.006], [3.498, 8.744, 10.44], [4.01, 3.175, 13.915], [7.56, 5.722, 14.585], [1.159, 1.391, 12.688]]}, "structure_after_r2SCAN": {"cell_angstrom": [10.5, 10.5, 27.0], "elements": "Si Si Si O Si O Si O O O O Si Si Si Si O O Si O Si Si O O Si O Si O O Si O O Si O Si O Si Si O Si Si Si O O O O O O O O Si O O O O Si O O O O O O O O O O O O O O O O O O Hf Hf O O O O O O O O O Hf O O O O O O O O Hf O O O Hf O Hf O O Hf O Hf Hf Hf O O O Hf O O Hf Hf O O Hf O O Hf Hf O O O Hf Hf O O Hf Hf O Hf O O O O Hf Hf O O Hf O O Mg O Mg O O Mg O Mg", "tags": "10111100011101110101110110100110100001000111000001010100100100000101011121111211211122212221211122121122112222222211222211212111121121211212122111111111", "positions_angstrom": [[4.214, 7.286, 10.366], [4.583, 10.281, 6.164], [5.384, 5.446, 12.148], [2.297, 3.009, 12.792], [9.638, 8.35, 12.062], [8.362, 3.871, 10.141], [7.96, 3.932, 8.55], [3.571, 0.845, 5.406], [2.392, 4.998, 7.668], [7.046, 10.228, 15.738], [5.663, 7.072, 9.647], [8.096, 5.987, 13.079], [2.43, 1.911, 5.923], [5.466, 0.826, 12.484], [4.427, 3.122, 10.424], [2.859, 0.63, 9.755], [4.439, 0.126, 7.767], [1.858, 3.913, 11.524], [9.932, 1.533, 7.422], [9.285, 3.593, 11.446], [8.456, 0.675, 11.435], [4.318, 6.742, 11.954], [4.771, 2.489, 8.945], [2.235, 9.778, 10.409], [5.212, 4.468, 10.854], [3.667, 1.329, 8.569], [3.234, 6.274, 9.635], [2.744, 3.464, 5.495], [8.448, 7.494, 6.721], [8.686, 7.498, 13.057], [4.544, 10.076, 12.682], [3.612, 7.319, 6.451], [1.846, 5.471, 11.761], [7.721, 10.218, 5.983], [0.664, 5.128, 5.802], [2.115, 6.365, 8.5], [6.062, 6.389, 8.19], [1.519, 0.889, 14.297], [2.249, 4.91, 6.043], [8.604, 1.15, 8.276], [9.87, 1.815, 5.819], [2.853, 3.47, 10.318], [0.969, 9.13, 9.529], [9.33, 7.927, 10.525], [9.361, 3.34, 5.481], [0.924, 1.578, 5.354], [7.606, 2.42, 8.091], [9.434, 7.773, 7.999], [8.337, 8.736, 5.68], [10.378, 7.91, 9.298], [4.711, 6.505, 7.329], [4.743, 2.062, 11.612], [7.852, 10.403, 7.595], [6.889, 0.525, 11.722], [9.651, 4.77, 6.225], [9.295, 4.494, 7.797], [0.698, 6.51, 9.226], [6.132, 10.405, 5.637], [3.072, 6.178, 5.395], [0.363, 3.355, 11.108], [4.128, 8.732, 5.865], [7.008, 7.414, 7.415], [8.808, 6.131, 5.891], [6.715, 4.896, 8.179], [2.352, 7.602, 7.461], [0.616, 7.858, 12.429], [8.712, 0.802, 5.239], [1.8, 10.244, 11.865], [2.51, 1.845, 7.55], [8.831, 0.79, 9.845], [5.073, 4.733, 13.545], [8.989, 2.093, 12.098], [8.903, 1.444, 21.389], [0.768, 4.763, 16.069], [8.488, 10.13, 17.238], [6.862, 6.028, 12.035], [4.859, 8.479, 17.814], [8.873, 3.194, 19.435], [9.1, 4.798, 12.517], [1.658, -0.006, 16.845], [1.218, 8.43, 21.463], [4.527, 3.319, 15.652], [4.894, 4.895, 17.754], [1.713, 5.517, 14.483], [5.027, 4.932, 19.919], [8.906, 8.436, 21.399], [8.87, 10.183, 19.443], [9.312, 9.971, 12.135], [6.147, 3.185, 19.623], [3.657, 1.436, 21.401], [8.876, 6.694, 19.434], [4.512, 1.445, 17.658], [0.903, 6.688, 19.634], [3.503, 3.369, 17.338], [7.384, 1.403, 17.558], [10.062, 4.862, 17.789], [3.658, 8.427, 21.389], [7.617, 6.685, 21.015], [1.808, 2.887, 16.455], [10.283, 4.94, 19.92], [4.4, 10.192, 15.634], [7.6, 8.201, 17.104], [7.611, 3.19, 21.015], [3.624, 6.665, 19.441], [8.834, 6.688, 17.344], [0.522, 1.392, 15.895], [10.283, 8.435, 19.932], [3.617, 10.189, 19.444], [3.618, 3.176, 19.435], [3.656, 4.923, 21.395], [10.284, 1.437, 19.927], [1.216, 1.438, 21.458], [1.214, 4.938, 21.453], [7.614, 10.187, 21.023], [3.795, 6.695, 17.326], [2.407, 5.198, 17.192], [0.895, 3.187, 19.637], [2.368, 10.183, 21.033], [6.468, 8.433, 21.447], [0.896, 10.185, 19.649], [8.528, 3.145, 17.252], [6.097, 4.868, 15.663], [6.462, 4.936, 21.444], [9.893, 3.203, 15.68], [8.904, 4.944, 21.386], [2.124, 6.843, 13.162], [3.48, 10.008, 17.353], [2.392, 8.136, 17.232], [7.558, 5.102, 17.165], [2.366, 6.679, 21.026], [0.785, 8.616, 16.095], [10.34, 6.736, 15.948], [5.026, 1.437, 19.925], [2.135, 8.39, 14.543], [6.464, 1.442, 21.448], [9.918, 1.454, 17.735], [10.055, 8.5, 17.829], [5.034, 8.431, 19.922], [5.936, 1.344, 15.949], [6.142, 10.186, 19.639], [5.598, 1.641, 13.898], [2.367, 3.183, 21.024], [6.149, 6.682, 19.624], [7.088, 3.063, 15.756], [2.974, 10.058, 13.828], [5.078, 6.722, 15.782], [5.952, 8.581, 16.017], [9.853, 10.105, 15.718], [3.474, 8.702, 10.409], [4.08, 3.03, 13.708], [7.581, 5.685, 14.559], [1.115, 1.409, 12.515]]}, "run_times": ["melt and quench of 2 cells with the learned potential PET-MAD, 64 runs (152 atoms): 2,771 to 5,399 s each on 4 vCPUs (AMD EPYC, Intel Xeon).", "r²SCAN relaxation, 128 runs (152 atoms): 72 to 537 s each on 16 vCPUs (AMD EPYC, Intel Xeon).", "HSE06 single point, 4 runs (152 atoms): 340 to 747 s each on 16 vCPUs (AMD EPYC, Intel Xeon)."]}